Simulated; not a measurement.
{"formula": "Y6Ga2O", "space_group": "P2_1/c", "property": "Bader charges", "method": {"name": "r²SCAN, with Bader's analysis of the density", "program": "our DFT code", "known_error": "In our tests on over 100 crystals, our DFT code's and VASP's mean charges of an element differed by 0.01 e in the median, and by about 0.3 e at most, in perchlorates, where our DFT code's match a calculation with all the electrons."}, "notes": ["Sites are numbered by element in the order of the structure's list, and are given only where an element's atoms differ by 0.05 e or more.", "A Bader charge is not an oxidation state: in a salt it's usually smaller, and in an alloy it also counts how the atoms share the space.", "Our own script averages the atoms' charges, and gives any maximum of the density on a bond between two like atoms of a non-metal or metalloid to those atoms.", "Electrons between the atoms, as in an electride, count as an atom's unless the density has a maximum there.", "The remaining notes are on the crystal's structure and ground state.", "r²SCAN can give a metal moments that are too large, or that the real one lacks, and can choose the wrong order."], "structure": {"cell": {"a": 6.362, "b": 7.455, "c": 11.31, "beta": 123.22}, "sites": [["Y", "4e", 0.1284, 0.0305, 0.2472], ["Y", "4e", 0.215, 0.6931, 0.0547], ["Y", "4e", 0.3745, 0.169, 0.0537], ["Ga", "4e", 0.3051, 0.1091, 0.7494], ["O", "2a", 0, 0, 0]], "relaxed_in": "r²SCAN", "starting_structure": "a calculated one from the Alexandria database"}, "values": {"mean_charges_e": {"Y": 1.15, "Ga": -2.67, "O": -1.57}, "charges_of_unlike_sites_e": {"Y1": 1.23, "Y2": 1.0, "Y3": 1.23}, "mean_basin_volumes_Å3": {"Y": 22.2, "Ga": 38.2, "O": 14.5}}, "ground_state": {"method": "r²SCAN", "program": "our DFT code", "energy_above_hull_meV_per_atom": 50, "magnetic_order": "ferromagnetic"}, "run_times": {"this_property": ["Our DFT code, r²SCAN single point with Bader charges (18 atoms, 192 k-points, spin-polarised): 2.3 min on 16 vCPUs (AMD EPYC)."]}}